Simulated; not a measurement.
{"formula": "CdZn4Te4S", "space_group": "Imm2", "property": "point defect", "of": {"defect": "Ce on Cd's site"}, "method": {"name": "HSE06 supercell at one k-point, with the atoms held where r²SCAN+rVV10 left them after a search in PBEsol, and corrected for its size", "program": "VASP 6.6.1, with our DFT code for the band gap and the permittivities, and pydefect 0.10.1 for the correction", "known_error": "Levels of a 4f shell weren't checked against measurement, but in r²SCAN Eu's lay 1.1 and 2.9 eV nearer the valence band, in two crystals, than an empirical model of spectra puts them."}, "notes": ["Charges from +2 to 0 were calculated, in a supercell of 50 atoms whose images lie 10.5 Å apart. There, at one mean-value k-point, away from Γ, VASP relaxed eleven defect structures with PBEsol, and then, with r²SCAN+rVV10, the best at each charge that the defect held. A relaxation stops, often at its first step in the second functional, once it is predicted to gain under 4 meV more in the first or 8 meV in the second, and that gain is counted. One that runs out of steps may have up to 50 meV left. The size correction (after Kumagai and Oba) uses a static permittivity of 10.2 to 10.3 by axis.", "Each charge's spin was chosen at a k-point that splits degenerate levels, and in PBEsol unless another came close there, so a higher one may be the true one. Only the nearest neighbours are listed, so longer bonds may be left out.", "The remaining notes are on the crystal's structure and ground state.", "The gap in r²SCAN+rVV10 is typically 20 to 30% too narrow, by our tests.", "With spin–orbit coupling a gap in r²SCAN+rVV10 is usually too narrow, so it needn't be nearer the real one than the gap without."], "structure": {"cell": {"a": 4.276, "b": 21.19, "c": 6.039}, "sites": [["Cd", "2a", 0, 0, 0], ["Zn", "4d", 0, 0.2031, 0.0543], ["Zn", "4d", 0, 0.4078, 0.0528], ["Te", "4d", 0, 0.1009, 0.3018], ["Te", "4d", 0, 0.3045, 0.3023], ["S", "2b", 0, 0.5, 0.2638]], "relaxed_in": "r²SCAN+rVV10", "starting_structure": "a calculated one, made by putting other elements into a structure from the Materials Project or the Crystallography Open Database and relaxing it with the learned potential PET-OMat"}, "values": {"host_band_gap_eV": 2.01, "stable_charges": [1, 0], "further_charges_may_be_stable": true, "transition_levels": [{"charges": "+1/0", "above_valence_band_eV": 1.97, "below_conduction_band_eV": 0.04}]}, "ground_state": {"method": "r²SCAN+rVV10", "program": "our DFT code", "energy_above_hull_meV_per_atom": 28, "magnetic_order": "none"}, "notes_on_the_results": {"notes": ["VASP then ran HSE06 on two of the defect's structures and on the perfect cell, with the atoms held. Those are the states that were stable in r²SCAN or might become so, with any other spin that lay lowest in PBEsol but that neither of the two could hold, and the hybrid hasn't tested any other charge. The valence-band top is the perfect cell's highest level, moved by r²SCAN's step from its k-point to the true top, and the gap of 2.0 eV is HSE06's by our DFT code. These values leave out spin–orbit coupling, which narrows the ground state's gap by 0.20 eV.", "As the Fermi level rises through the gap, the defect's charge goes from +1 to 0. (+1/0) lies 1.97 eV above the valence-band top and 0.04 eV below the conduction-band bottom. No negative state was found to be stable in the gap.", "Counting from the valence-band top, the study from r²SCAN+rVV10's energies, in the same gap, has (+1/0) at 1.79 eV.", "At a charge of +1, with one unpaired electron and 98% of the atoms' spin on one Ce, it has 2 S at 2.73 Å and 2 Te at 3.08 to 3.21 Å, where Cd had 2 S at 2.57 Å and 2 Te at 2.81 Å, and lies 0.5 Å off the site. At a charge of 0, with two unpaired electrons and 90% of the atoms' spin on one Ce, it has 2 S at 2.75 Å and 2 Te at 3.19 Å, where Cd had 2 S at 2.57 Å and 2 Te at 2.81 Å, and lies 0.6 Å off the site.", "Where Ce has a partly filled d or f shell, its levels are less sure, since its structures and spins come from semilocal functionals, and a hybrid too can misplace such a shell. Spin–orbit coupling is left out, though it is strong in the f shell of Ce. No run was made at a negative charge, since the search stops where PBEsol shows no level of the defect's own for more electrons, so such a state isn't ruled out."]}, "run_times": {"this_property": ["Our DFT code, r²SCAN single point (10 atoms, 36 k-points): 5 s on 4 vCPUs (AMD EPYC 9R45).", "Our DFT code, r²SCAN single point (10 atoms, 200 k-points): 8 s on 16 vCPUs (Intel Xeon).", "Our DFT code, r²SCAN single point with band energies, 3 runs (10 atoms): from 15 s (36 k-points, bands at 4 k-points) to 32 s (36 k-points, bands at 60 k-points) on 4 vCPUs (Intel Xeon), summing to 68 s.", "Our DFT code, HSE06 single point with band energies (10 atoms, 48 k-points, bands at 1 k-point): 57 s on 16 vCPUs (AMD EPYC).", "Our DFT code, r²SCAN DFPT Γ-point phonons, permittivity and Born charges with their ground state (10 atoms, 64 k-points, 432-point k-mesh for the density and further k-points of its own for the field's response): 7 s on one H100 GPU.", "pydefect, finite-size charge corrections, 8 runs: 2 to 3 s each on 4 vCPUs, summing to 20 s.", "Its runs, timed or not, include those on the perfect crystal, and the semilocal search for the defect's structures."]}}